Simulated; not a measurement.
{"formula": "GdScS3", "space_group": "Pnma", "property": "surface energy and band edges", "of": {"face": "(1 0 0)", "termination": "2 S, with Gd at 0.61 Å beneath it as cut"}, "method": {"name": "r²SCAN on a slab, with HSE06 for the band edges that are marked so", "program": "dft", "known_error": "Magnets with a gap are untested, and on ten faces of other crystals ionisation energies were on average 0.8 eV too low in r²SCAN and 0.4 eV off in HSE06, and up to 1.7 and 1.1 too low."}, "notes": ["The slab was started in the crystal's magnetic order, and no other was tried at the face.", "The moments are sizes, for each element's outermost atoms, however deep those lie. Each is within a sphere whose radius is about 0.4 of its atom's shortest bond, so a change in that bond at the face changes the value by that alone.", "The cut breaks 9.8 Gd–S (2.76 to 2.94 Å) and 6.5 Sc–S (2.58 Å) bonds per nm², for the two new faces together.", "The slab's atoms weren't shaken in DFT, so any distortion that orders the orbitals at the face may have been missed. In our tests with a U on six faces whose ions have a choice of orbitals, shaking lowered two surface energies, by 12 and 23%.", "The slab is bare and stoichiometric. A learned potential (PET-OMat, with Tb for Gd) chose its cut and starting positions, from which r²SCAN relaxed it, with its middle held. A reconstruction may have been missed.", "The remaining notes are on the crystal's structure and ground state.", "The gap in r²SCAN is typically 20 to 30% too narrow, by our tests.", "r²SCAN can choose the wrong magnetic order, or give one to a crystal that really has none."], "caution": "The crystal's structure or ground state is in some doubt; see the notes after the results.", "values": {"surface_energy_J_per_m2": 0.82, "ionisation_energy_eV": 6.08, "electron_affinity_eV": 3.98, "ionisation_energy_hse06_eV": 6.41, "electron_affinity_hse06_eV": 3.61, "gap_at_face_eV": 2.09, "tensile_surface_stress_averaged_over_directions_N_per_m": 0.6, "outer_atoms_move_out_from_slab_middle_A": {"S": -0.2}, "moment_within_spheres_of_topmost_atoms_μB": {"Gd": 6.95}, "their_moment_within_spheres_in_the_crystal_μB": {"Gd": 6.97}}, "structure": {"cell": {"a": 7.055, "b": 9.525, "c": 6.418}, "sites": [["Gd", "4c", 0.0993, 0.25, 0.4611], ["Sc", "4a", 0, 0, 0], ["S", "4c", 0.4549, 0.25, 0.6396], ["S", "8d", 0.1855, 0.5681, 0.6769]], "relaxed_in": "r²SCAN", "starting_structure": "a measured one from the Crystallography Open Database", "slab": {"atoms": 60, "thickness_A": 21.2, "surface_cell": {"a": 6.42, "b": 9.53, "gamma": 90.0}}}, "ground_state": {"method": "r²SCAN", "program": "dft", "energy_above_hull_meV_per_atom": 0, "magnetic_order": "antiferromagnetic", "kind_of_order_is_decided_in_this_method": false}, "notes_on_the_results": {"notes": ["The remaining notes are on the crystal's structure and ground state.", "The magnetic order is undecided, since the lowest states are too close to rank with confidence.", "The gap depends on the order: in r²SCAN and on the same k-points, another state, with a net moment of 3.5 μB per formula unit, has a gap that is 0.07 eV narrower."]}, "run_times": {"this_property": ["The learned potential PET-OMat, first guess at the structure, which DFT may not use (20 atoms): 8 s on 4 vCPUs (AMD EPYC).", "The learned potential PET-OMat, screening and relaxations of candidate slabs, 4 runs: from 49 s (at most 96 atoms, 1 face) to 6.7 min (at most 200 atoms, 1 face) on 16 vCPUs, summing to 12 min.", "r²SCAN relaxation in a fixed cell, 8 runs (spin-polarised, cell with vacuum): from 25 s (40 atoms, 6 k-points, 5 steps) to 8.9 min (120 atoms, 4 k-points, 6 steps) on 16 vCPUs, summing to 24 min.", "r²SCAN single point, 12 runs (spin-polarised, cell with vacuum): from 16 s (40 atoms, 4 k-points) to 4.7 min (120 atoms, 6 k-points) on 16 vCPUs, summing to 18 min.", "r²SCAN single point, 3 runs (20 atoms, spin-polarised): from 46 s (36 k-points) to 1.7 min (48 k-points) on 4 vCPUs (Intel Xeon), summing to 3.5 min.", "r²SCAN single point with band energies, 4 runs (bands at 14 k-points, spin-polarised, cell with vacuum): from 76 s (60 atoms, 12 k-points) to 19 min (120 atoms, 6 k-points) on 16 vCPUs, summing to 28 min.", "r²SCAN single point with band energies (20 atoms, 24 k-points, bands at 1 k-point, spin-polarised): 36 s on 4 vCPUs (Intel Xeon).", "HSE06 single point with band energies (20 atoms, 24 k-points, bands at 3 k-points, spin-polarised): 91 s on 16 vCPUs (Intel Xeon).", "HSE06 single point, 4 runs (spin-polarised, cell with vacuum): from 3.0 min (40 atoms, 4 k-points) to 8.2 min (80 atoms, 2 k-points) on 16 vCPUs (Intel Xeon), summing to 22 min.", "Together these used 28 vCPU-hours.", "These runs were for 4 cuts of its faces together."]}}